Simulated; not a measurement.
{"material": "amorphous Ti₀.₇Nb₀.₃O₂.₁₅ on GaAs", "family": "amorphous insulators on silicon, germanium and other cubic channels", "design": {"channel": "GaAs", "host": "Ti", "guest": "Nb", "share": 0.3, "nitrogen": 0}, "what": "one periodic stack of amorphous Ti₀.₇Nb₀.₃O₂.₁₅ and GaAs(001), with two interfaces", "formula": "Ga48Nb12Ti28As40O98", "method": "A stack is periodic, with two abrupt interfaces on GaAs(001), and has no native oxide, interlayer, hydrogen or fixed charge. Both of the channel's faces end in Ga. The insulator has just enough extra anions to take the electrons of the faces' cut bonds. The insulator was melted and quenched between the faces by the learned potential PET-MAD, with every mass set to 25 u, under restraints that keep the channel whole, its back bonds free of anions, the anions apart and the film unpolarised. Then r²SCAN relaxed it for up to about eight steps at one k-point, with the channel's inner planes held, and lined up the two sides by the potentials at their atoms. The insulator's edges are medians over 6 cells of the glass alone, which PET-MAD quenched and r²SCAN relaxed. They are from PBE0 with 1/ε∞ of exact exchange, in one snapshot of PET-MAD's zero-point and 300 K vibrations. The channel's edges are HSE06's at r²SCAN's lattice, with the valence edge raised as spin–orbit coupling raises r²SCAN's. The code is our DFT code, but for the channel's lattice and spin–orbit shift and the glass's ε∞, which are VASP's.", "check_against_measurements": {"summary": "This method failed its check, against internal photoemission from one group on 12 channels and photoemission from seven groups on silicon. Between channels, a change in the insulator's conduction edge over the channel's valence edge was 0.68 eV off (root mean square), where 0.5 was allowed and predicting no change gives 0.70. A change of insulator was 0.69 eV off for electrons, against 0.64, and 0.87 for holes, against 0.92. Without silica, both were about twice as far off as predicting no change. Against internal photoemission, the conduction edges of insulators other than silica lay 0.5 eV too low on silicon, on average, and 0.5 eV too high on germanium. Barriers for holes were 0.7 eV too high on average, and Al₂O₃'s and HfO₂'s on silicon 0.9 to 2.3 eV too high. Nine of the alloy channels weren't compared, SiGe among them. The channel's gap, which the barrier for electrons subtracts, is unchecked, as are the density, the permittivity and the bonds.", "properties": {}}, "caveats": ["The potential feels no long-range field, and it sets where the ions near the interface end up, and so the interface's dipole. Melting eight pairs again in r²SCAN moved their mean barriers by up to 0.7 eV, and the standard errors leave that out.", "A stack has a gap if r²SCAN gives it over 0.3 eV at its one k-point. The others are averaged in, and the mean is unsound if they are the majority.", "By our own rule, a cell is partly crystallised if its cations' strongest Bragg peak is over half a perfect crystal's. Glassy ones have 0.15 to 0.4 of it, and some lie between.", "The hybrid's gaps of these glasses can miss those of real films by about 2 eV either way. Silica's is 9.9 eV against a measured 8.9 (Afanas'ev and Stesmans, 2000)."], "this_stack": {"electron_barrier_ev": 0.514, "hole_barrier_ev": 3.3, "r2scan_gap_at_one_k_point_ev": 1.095}, "mean_of_all_stacks": {"electron_barrier_ev": 0.665, "hole_barrier_ev": 3.15, "percent_with_a_gap": 100.0}, "partly_crystallised": false, "strongest_bragg_peak_of_the_cations": 0.217, "mean_atom_of_the_channel_faces": {"bonds_to_insulator_anions": 2.062, "bonds_to_insulator_cations": 0.062, "bonds_along_the_face": 0.0, "share_with_under_four_bonds": 0.0}, "largest_force_left_ev_angstrom": 0.111, "quench_ps": 14.1, "structure_from_learned_potential": {"lattice_angstrom": [[11.336, 0.0, 0.0], [0.0, 11.336, 0.0], [0.0, 0.0, 34.158]], "sites_fractional": [["Ga", 0.0022, 0.9993, 0.4103], ["Ga", 0.2219, 0.2041, 0.4125], ["Ga", 0.0149, 0.5162, 0.4168], ["Ga", 0.238, 0.7481, 0.4093], ["Ga", 0.5054, 0.0035, 0.4069], ["Ga", 0.7077, 0.219, 0.4195], ["Ga", 0.5029, 0.4875, 0.4204], ["Ga", 0.8129, 0.7666, 0.4264], ["As", 0.1262, 0.3701, 0.3776], ["As", 0.3706, 0.1226, 0.3682], ["As", 0.1254, 0.879, 0.3671], ["As", 0.3822, 0.6216, 0.3776], ["As", 0.6282, 0.3746, 0.3755], ["As", 0.8603, 0.1221, 0.376], ["As", 0.6438, 0.8693, 0.3772], ["As", 0.8748, 0.6242, 0.3738], ["Ga", 0.995, 0.2501, 0.3346], ["Ga", 0.2505, 0.9999, 0.3279], ["Ga", 0.997, 0.7468, 0.3307], ["Ga", 0.2519, 0.4985, 0.3343], ["Ga", 0.501, 0.2548, 0.3319], ["Ga", 0.7464, 0.9965, 0.3318], ["Ga", 0.507, 0.7528, 0.335], ["Ga", 0.7501, 0.4995, 0.3324], ["As", 0.125, 0.125, 0.2904], ["As", 0.375, 0.375, 0.2904], ["As", 0.125, 0.625, 0.2904], ["As", 0.375, 0.875, 0.2904], ["As", 0.625, 0.125, 0.2904], ["As", 0.875, 0.375, 0.2904], ["As", 0.625, 0.625, 0.2904], ["As", 0.875, 0.875, 0.2904], ["Ga", 0.0, 0.0, 0.2489], ["Ga", 0.25, 0.25, 0.2489], ["Ga", 0.0, 0.5, 0.2489], ["Ga", 0.25, 0.75, 0.2489], ["Ga", 0.5, 0.0, 0.2489], ["Ga", 0.75, 0.25, 0.2489], ["Ga", 0.5, 0.5, 0.2489], ["Ga", 0.75, 0.75, 0.2489], ["As", 0.125, 0.375, 0.2074], ["As", 0.375, 0.125, 0.2074], ["As", 0.125, 0.875, 0.2074], ["As", 0.375, 0.625, 0.2074], ["As", 0.625, 0.375, 0.2074], ["As", 0.875, 0.125, 0.2074], ["As", 0.625, 0.875, 0.2074], ["As", 0.875, 0.625, 0.2074], ["Ga", 0.0, 0.25, 0.1659], ["Ga", 0.25, 0.0, 0.1659], ["Ga", 0.0, 0.75, 0.1659], ["Ga", 0.25, 0.5, 0.1659], ["Ga", 0.5, 0.25, 0.1659], ["Ga", 0.75, 0.0, 0.1659], ["Ga", 0.5, 0.75, 0.1659], ["Ga", 0.75, 0.5, 0.1659], ["As", 0.125, 0.125, 0.1245], ["As", 0.375, 0.375, 0.1245], ["As", 0.125, 0.625, 0.1245], ["As", 0.375, 0.875, 0.1245], ["As", 0.625, 0.125, 0.1245], ["As", 0.875, 0.375, 0.1245], ["As", 0.625, 0.625, 0.1245], ["As", 0.875, 0.875, 0.1245], ["Ga", 0.9942, 0.0067, 0.0814], ["Ga", 0.2511, 0.2485, 0.0842], ["Ga", 0.9975, 0.5024, 0.0822], ["Ga", 0.2455, 0.7518, 0.0808], ["Ga", 0.4964, 0.0017, 0.0825], ["Ga", 0.7477, 0.2546, 0.0803], ["Ga", 0.4989, 0.5005, 0.0815], ["Ga", 0.7456, 0.7535, 0.0852], ["As", 0.1305, 0.3739, 0.0434], ["As", 0.3621, 0.1209, 0.0396], ["As", 0.1133, 0.8782, 0.0394], ["As", 0.3709, 0.6219, 0.04], ["As", 0.6237, 0.3829, 0.036], ["As", 0.8749, 0.1373, 0.0378], ["As", 0.6241, 0.8769, 0.0446], ["As", 0.8627, 0.6296, 0.0433], ["Ga", 0.0216, 0.253, 0.9968], ["Ga", 0.1987, 0.0325, 0.9977], ["Ga", 0.9557, 0.7777, 0.0012], ["Ga", 0.2689, 0.4731, 0.9993], ["Ga", 0.4714, 0.2664, 0.0023], ["Ga", 0.7602, 0.9858, 0.0025], ["Ga", 0.5077, 0.746, 0.0029], ["Ga", 0.7164, 0.5534, 0.9962], ["Ti", 0.2857, 0.6918, 0.7973], ["O", 0.1214, 0.6379, 0.8133], ["O", 0.3186, 0.7058, 0.9213], ["O", 0.3689, 0.8046, 0.5179], ["O", 0.6635, 0.5452, 0.8743], ["Ti", 0.948, 0.338, 0.5842], ["O", 0.2969, 0.301, 0.8186], ["O", 0.4068, 0.6836, 0.7529], ["Nb", 0.9198, 0.3611, 0.7615], ["O", 0.2307, 0.9195, 0.8801], ["Nb", 0.0136, 0.5494, 0.8388], ["O", 0.4527, 0.4623, 0.9], ["Ti", 0.537, 0.843, 0.8309], ["O", 0.1885, 0.0015, 0.5079], ["O", 0.3607, 0.1448, 0.5699], ["O", 0.4759, 0.9641, 0.9115], ["O", 0.5591, 0.6187, 0.704], ["O", 0.3289, 0.5959, 0.8519], ["O", 0.0792, 0.2586, 0.6027], ["O", 0.049, 0.6817, 0.5139], ["Ti", 0.7939, 0.3187, 0.6824], ["O", 0.6834, 0.0829, 0.5291], ["Nb", 0.4048, 0.3074, 0.9138], ["Ti", 0.8297, 0.9231, 0.8789], ["O", 0.2625, 0.9548, 0.6309], ["O", 0.2551, 0.0186, 0.7177], ["O", 0.8618, 0.8862, 0.9796], ["O", 0.2, 0.8251, 0.4574], ["O", 0.9029, 0.3447, 0.6365], ["O", 0.9826, 0.4694, 0.5559], ["O", 0.3664, 0.3638, 0.9719], ["O", 0.3985, 0.8143, 0.6772], ["O", 0.4952, 0.2477, 0.796], ["O", 0.8875, 0.0054, 0.8344], ["O", 0.9245, 0.5089, 0.8917], ["Ti", 0.8122, 0.1706, 0.5116], ["O", 0.0965, 0.1417, 0.8616], ["O", 0.2466, 0.3782, 0.8999], ["Ti", 0.5647, 0.1712, 0.6492], ["O", 0.9128, 0.6575, 0.4579], ["O", 0.2859, 0.1859, 0.4631], ["O", 0.0733, 0.1163, 0.6684], ["O", 0.9049, 0.4681, 0.8021], ["O", 0.6886, 0.4315, 0.6666], ["O", 0.5289, 0.7295, 0.8692], ["O", 0.4901, 0.032, 0.6546], ["Nb", 0.4288, 0.1455, 0.8314], ["O", 0.2228, 0.9596, 0.9496], ["O", 0.1672, 0.2434, 0.5314], ["O", 0.2767, 0.2012, 0.6432], ["O", 0.0571, 0.447, 0.7448], ["Ti", 0.0521, 0.2749, 0.661], ["O", 0.4014, 0.5097, 0.6677], ["O", 0.9538, 0.2851, 0.7036], ["O", 0.6523, 0.0528, 0.9681], ["O", 0.3212, 0.1824, 0.8822], ["O", 0.5257, 0.4356, 0.7428], ["Ti", 0.9988, 0.0968, 0.818], ["O", 0.3126, 0.3387, 0.7343], ["O", 0.4211, 0.7572, 0.6036], ["O", 0.4399, 0.355, 0.4439], ["O", 0.413, 0.8461, 0.975], ["Ti", 0.3452, 0.8645, 0.9289], ["O", 0.7046, 0.7725, 0.4657], ["O", 0.5681, 0.5656, 0.4611], ["O", 0.6015, 0.6458, 0.9765], ["O", 0.9452, 0.8716, 0.4409], ["O", 0.3844, 0.8038, 0.8174], ["Ti", 0.3934, 0.379, 0.7777], ["Nb", 0.5856, 0.0794, 0.9197], ["Nb", 0.3874, 0.6672, 0.6989], ["O", 0.7832, 0.5562, 0.5126], ["Nb", 0.7872, 0.6146, 0.8994], ["O", 0.0003, 0.6692, 0.9626], ["O", 0.2311, 0.6117, 0.7044], ["O", 0.7288, 0.0367, 0.8952], ["Ti", 0.5722, 0.6024, 0.7632], ["O", 0.1707, 0.386, 0.6743], ["O", 0.0851, 0.0196, 0.7823], ["Ti", 0.1908, 0.2869, 0.8578], ["O", 0.0981, 0.1114, 0.4351], ["O", 0.3965, 0.9172, 0.4357], ["O", 0.4413, 0.0402, 0.5021], ["O", 0.7199, 0.8527, 0.8393], ["O", 0.286, 0.5134, 0.7757], ["O", 0.709, 0.1873, 0.6729], ["O", 0.8739, 0.6616, 0.8421], ["O", 0.9625, 0.1151, 0.5023], ["O", 0.9851, 0.9419, 0.8996], ["Ti", 0.049, 0.7514, 0.4657], ["Nb", 0.7777, 0.7388, 0.7998], ["O", 0.1181, 0.6427, 0.429], ["O", 0.3207, 0.0592, 0.8006], ["Ti", 0.2232, 0.0651, 0.6684], ["Nb", 0.9453, 0.5465, 0.5072], ["Ti", 0.2703, 0.5682, 0.9011], ["O", 0.7946, 0.7756, 0.9057], ["O", 0.8431, 0.2646, 0.5542], ["Ti", 0.1299, 0.0075, 0.9028], ["O", 0.7751, 0.3614, 0.7354], ["Nb", 0.5284, 0.1152, 0.5498], ["Nb", 0.0243, 0.5257, 0.9404], ["O", 0.1083, 0.1421, 0.9709], ["O", 0.1146, 0.5876, 0.8896], ["Ti", 0.3237, 0.3618, 0.6508], ["O", 0.4801, 0.3038, 0.6668], ["O", 0.3076, 0.3799, 0.5993], ["O", 0.5306, 0.2168, 0.8821], ["O", 0.4965, 0.2078, 0.9514], ["Ti", 0.2046, 0.4679, 0.7298], ["O", 0.2124, 0.8077, 0.7696], ["O", 0.5093, 0.2517, 0.5172], ["O", 0.9426, 0.2232, 0.7892], ["O", 0.5928, 0.7058, 0.5387], ["O", 0.7262, 0.5964, 0.7694], ["Ti", 0.4479, 0.2201, 0.469], ["Ti", 0.5479, 0.454, 0.6901], ["Ti", 0.2433, 0.2407, 0.5795], ["O", 0.9938, 0.4472, 0.4671], ["Ti", 0.2274, 0.968, 0.7681], ["Ti", 0.5024, 0.5745, 0.8599], ["O", 0.5249, 0.0112, 0.8346], ["Ti", 0.1218, 0.1373, 0.4935], ["O", 0.5645, 0.1372, 0.4357], ["O", 0.769, 0.2453, 0.4681], ["O", 0.5014, 0.9504, 0.577], ["O", 0.8008, 0.5431, 0.9494], ["Ti", 0.6579, 0.6483, 0.4935], ["O", 0.8673, 0.8136, 0.7684], ["Nb", 0.327, 0.928, 0.4857], ["O", 0.0824, 0.3931, 0.8427], ["O", 0.508, 0.5259, 0.8089], ["O", 0.1906, 0.5245, 0.9551], ["O", 0.5973, 0.7608, 0.7871], ["O", 0.5868, 0.1834, 0.5973], ["Ti", 0.4793, 0.7988, 0.5578], ["O", 0.9889, 0.3827, 0.9644], ["Ti", 0.4118, 0.9044, 0.6309]]}, "structure_after_r2scan": {"lattice_angstrom": [[11.336, 0.0, 0.0], [0.0, 11.336, 0.0], [0.0, 0.0, 34.158]], "sites_fractional": [["Ga", 0.005, 0.9973, 0.4104], ["Ga", 0.2271, 0.2036, 0.4119], ["Ga", 0.0208, 0.514, 0.4165], ["Ga", 0.2392, 0.7466, 0.4092], ["Ga", 0.509, 0.003, 0.4067], ["Ga", 0.7123, 0.2187, 0.4194], ["Ga", 0.5057, 0.4878, 0.4208], ["Ga", 0.8147, 0.7666, 0.4266], ["As", 0.1296, 0.3686, 0.3772], ["As", 0.3742, 0.1218, 0.368], ["As", 0.1278, 0.8781, 0.3672], ["As", 0.3839, 0.6206, 0.3779], ["As", 0.6312, 0.375, 0.376], ["As", 0.8628, 0.1212, 0.3762], ["As", 0.6468, 0.8681, 0.3776], ["As", 0.8778, 0.6232, 0.3747], ["Ga", 0.9961, 0.2499, 0.3343], ["Ga", 0.2515, 0.0003, 0.3278], ["Ga", 0.9975, 0.7469, 0.3308], ["Ga", 0.2529, 0.4991, 0.3339], ["Ga", 0.5032, 0.2561, 0.3319], ["Ga", 0.7474, 0.9967, 0.3317], ["Ga", 0.5074, 0.7529, 0.3349], ["Ga", 0.7515, 0.5007, 0.3324], ["As", 0.125, 0.125, 0.2904], ["As", 0.375, 0.375, 0.2904], ["As", 0.125, 0.625, 0.2904], ["As", 0.375, 0.875, 0.2904], ["As", 0.625, 0.125, 0.2904], ["As", 0.875, 0.375, 0.2904], ["As", 0.625, 0.625, 0.2904], ["As", 0.875, 0.875, 0.2904], ["Ga", 0.0, 0.0, 0.2489], ["Ga", 0.25, 0.25, 0.2489], ["Ga", 0.0, 0.5, 0.2489], ["Ga", 0.25, 0.75, 0.2489], ["Ga", 0.5, 0.0, 0.2489], ["Ga", 0.75, 0.25, 0.2489], ["Ga", 0.5, 0.5, 0.2489], ["Ga", 0.75, 0.75, 0.2489], ["As", 0.125, 0.375, 0.2074], ["As", 0.375, 0.125, 0.2074], ["As", 0.125, 0.875, 0.2074], ["As", 0.375, 0.625, 0.2074], ["As", 0.625, 0.375, 0.2074], ["As", 0.875, 0.125, 0.2074], ["As", 0.625, 0.875, 0.2074], ["As", 0.875, 0.625, 0.2074], ["Ga", 0.0, 0.25, 0.1659], ["Ga", 0.25, 0.0, 0.1659], ["Ga", 0.0, 0.75, 0.1659], ["Ga", 0.25, 0.5, 0.1659], ["Ga", 0.5, 0.25, 0.1659], ["Ga", 0.75, 0.0, 0.1659], ["Ga", 0.5, 0.75, 0.1659], ["Ga", 0.75, 0.5, 0.1659], ["As", 0.125, 0.125, 0.1245], ["As", 0.375, 0.375, 0.1245], ["As", 0.125, 0.625, 0.1245], ["As", 0.375, 0.875, 0.1245], ["As", 0.625, 0.125, 0.1245], ["As", 0.875, 0.375, 0.1245], ["As", 0.625, 0.625, 0.1245], ["As", 0.875, 0.875, 0.1245], ["Ga", 0.9971, 0.0045, 0.0812], ["Ga", 0.2528, 0.2474, 0.0838], ["Ga", 0.9989, 0.5018, 0.0821], ["Ga", 0.2455, 0.7519, 0.0815], ["Ga", 0.4976, 0.0013, 0.0829], ["Ga", 0.7502, 0.2525, 0.0807], ["Ga", 0.501, 0.4987, 0.0824], ["Ga", 0.7483, 0.7509, 0.0849], ["As", 0.1366, 0.3782, 0.0429], ["As", 0.3648, 0.1185, 0.0393], ["As", 0.116, 0.8747, 0.0385], ["As", 0.3739, 0.6227, 0.0419], ["As", 0.6258, 0.3804, 0.0367], ["As", 0.8802, 0.1381, 0.0376], ["As", 0.6276, 0.878, 0.045], ["As", 0.8631, 0.6245, 0.0422], ["Ga", 0.0294, 0.2555, 0.9973], ["Ga", 0.2028, 0.0318, 0.998], ["Ga", 0.9582, 0.7715, 0.001], ["Ga", 0.2839, 0.4721, 0.9998], ["Ga", 0.4785, 0.2612, 0.0028], ["Ga", 0.7685, 0.9828, 0.0039], ["Ga", 0.5085, 0.7473, 0.0053], ["Ga", 0.7099, 0.5501, 0.9968], ["Ti", 0.3107, 0.69, 0.796], ["O", 0.1465, 0.6345, 0.8118], ["O", 0.3398, 0.7098, 0.9182], ["O", 0.3722, 0.8022, 0.5187], ["O", 0.691, 0.539, 0.8676], ["Ti", 0.9619, 0.3328, 0.5827], ["O", 0.3192, 0.3016, 0.819], ["O", 0.4306, 0.6793, 0.7524], ["Nb", 0.9381, 0.3581, 0.7615], ["O", 0.2437, 0.917, 0.8796], ["Nb", 0.0363, 0.5525, 0.8381], ["O", 0.4741, 0.4615, 0.8991], ["Ti", 0.5616, 0.8383, 0.8312], ["O", 0.1952, 0.0018, 0.5082], ["O", 0.366, 0.1423, 0.5697], ["O", 0.4902, 0.9626, 0.9121], ["O", 0.5784, 0.617, 0.703], ["O", 0.3554, 0.5923, 0.85], ["O", 0.0968, 0.2561, 0.6019], ["O", 0.0544, 0.6782, 0.5141], ["Ti", 0.8132, 0.3167, 0.6818], ["O", 0.6906, 0.0781, 0.5286], ["Nb", 0.4228, 0.3071, 0.9139], ["Ti", 0.8476, 0.9161, 0.8795], ["O", 0.2783, 0.9561, 0.6322], ["O", 0.2748, 0.0238, 0.7186], ["O", 0.8664, 0.8821, 0.9797], ["O", 0.204, 0.824, 0.4577], ["O", 0.9215, 0.3409, 0.6356], ["O", 0.9908, 0.4656, 0.5558], ["O", 0.3793, 0.3621, 0.9716], ["O", 0.4162, 0.8154, 0.6785], ["O", 0.5161, 0.2434, 0.7966], ["O", 0.9051, 0.0021, 0.8349], ["O", 0.9447, 0.5134, 0.892], ["Ti", 0.8208, 0.1654, 0.5111], ["O", 0.1133, 0.1404, 0.8611], ["O", 0.2656, 0.3778, 0.8997], ["Ti", 0.582, 0.1698, 0.6481], ["O", 0.9167, 0.657, 0.459], ["O", 0.2912, 0.1831, 0.4626], ["O", 0.0894, 0.1175, 0.6687], ["O", 0.9284, 0.4678, 0.8013], ["O", 0.7111, 0.433, 0.6666], ["O", 0.5535, 0.7226, 0.869], ["O", 0.5087, 0.0307, 0.6548], ["Nb", 0.4486, 0.1428, 0.8323], ["O", 0.2349, 0.9663, 0.9489], ["O", 0.1736, 0.2474, 0.5287], ["O", 0.295, 0.2026, 0.6456], ["O", 0.0831, 0.4371, 0.7467], ["Ti", 0.0721, 0.2753, 0.66], ["O", 0.4187, 0.5099, 0.6668], ["O", 0.9736, 0.291, 0.7029], ["O", 0.6629, 0.0528, 0.9688], ["O", 0.3398, 0.181, 0.8824], ["O", 0.547, 0.4305, 0.7404], ["Ti", 0.0153, 0.0938, 0.818], ["O", 0.3331, 0.3333, 0.7348], ["O", 0.4282, 0.7557, 0.6049], ["O", 0.4435, 0.3542, 0.4444], ["O", 0.4151, 0.8477, 0.9765], ["Ti", 0.3578, 0.8685, 0.9294], ["O", 0.7108, 0.769, 0.4674], ["O", 0.5699, 0.5641, 0.4623], ["O", 0.597, 0.6453, 0.9781], ["O", 0.9468, 0.8713, 0.4413], ["O", 0.4087, 0.7989, 0.8175], ["Ti", 0.4167, 0.3763, 0.7776], ["Nb", 0.6017, 0.077, 0.9202], ["Nb", 0.4061, 0.6659, 0.6981], ["O", 0.788, 0.5528, 0.5131], ["Nb", 0.8028, 0.6054, 0.9001], ["O", 0.0032, 0.6589, 0.9621], ["O", 0.2521, 0.6112, 0.7061], ["O", 0.7439, 0.0273, 0.8961], ["Ti", 0.5948, 0.5985, 0.7614], ["O", 0.1898, 0.3883, 0.6736], ["O", 0.1023, 0.0151, 0.7828], ["Ti", 0.2097, 0.2864, 0.8573], ["O", 0.1032, 0.1104, 0.4347], ["O", 0.4028, 0.9155, 0.4363], ["O", 0.447, 0.0354, 0.5028], ["O", 0.7399, 0.8487, 0.8382], ["O", 0.3105, 0.5099, 0.7751], ["O", 0.7276, 0.1863, 0.6714], ["O", 0.9044, 0.6674, 0.8385], ["O", 0.9698, 0.1096, 0.5015], ["O", 0.0002, 0.9393, 0.9006], ["Ti", 0.0506, 0.7503, 0.4661], ["Nb", 0.7999, 0.7366, 0.7979], ["O", 0.1208, 0.642, 0.4294], ["O", 0.3368, 0.0573, 0.8024], ["Ti", 0.24, 0.0672, 0.6691], ["Nb", 0.9503, 0.545, 0.5068], ["Ti", 0.2981, 0.5698, 0.8993], ["O", 0.8146, 0.7675, 0.9048], ["O", 0.8551, 0.2581, 0.554], ["Ti", 0.1445, 0.007, 0.902], ["O", 0.7933, 0.3557, 0.7353], ["Nb", 0.5362, 0.1109, 0.5481], ["Nb", 0.0544, 0.525, 0.9391], ["O", 0.1144, 0.1434, 0.9721], ["O", 0.1403, 0.5863, 0.8878], ["Ti", 0.341, 0.3623, 0.6486], ["O", 0.4984, 0.3051, 0.6644], ["O", 0.3211, 0.3794, 0.5974], ["O", 0.5486, 0.2158, 0.8827], ["O", 0.5085, 0.2045, 0.9516], ["Ti", 0.2271, 0.4625, 0.7298], ["O", 0.2377, 0.8087, 0.7691], ["O", 0.5144, 0.2479, 0.5168], ["O", 0.9578, 0.2202, 0.7893], ["O", 0.5985, 0.7034, 0.5403], ["O", 0.7496, 0.5947, 0.767], ["Ti", 0.4529, 0.218, 0.468], ["Ti", 0.5673, 0.4521, 0.6883], ["Ti", 0.253, 0.244, 0.5754], ["O", 0.999, 0.4461, 0.467], ["Ti", 0.2464, 0.969, 0.7684], ["Ti", 0.5291, 0.5684, 0.8576], ["O", 0.5433, 0.0076, 0.8353], ["Ti", 0.1285, 0.135, 0.4918], ["O", 0.5698, 0.136, 0.4358], ["O", 0.7753, 0.2416, 0.4685], ["O", 0.509, 0.9468, 0.5773], ["O", 0.7799, 0.5341, 0.9474], ["Ti", 0.662, 0.6452, 0.4946], ["O", 0.881, 0.8178, 0.7657], ["Nb", 0.3307, 0.9238, 0.4854], ["O", 0.1016, 0.3921, 0.8428], ["O", 0.5299, 0.5164, 0.8064], ["O", 0.2172, 0.5335, 0.9547], ["O", 0.6182, 0.7539, 0.7871], ["O", 0.5951, 0.1797, 0.5962], ["Ti", 0.4833, 0.7951, 0.5583], ["O", 0.0085, 0.3861, 0.9625], ["Ti", 0.4267, 0.9042, 0.6315]]}, "definitions": "The barrier for holes is the channel's valence edge less the insulator's, and that for electrons is the insulator's conduction edge less the channel's. By our own rule, the glass's valence edge passes over one filled level for every 20 anions, which in oxides usually puts it 0.2 to 0.7 eV under the highest, and with nitrogen can put it further. Its conduction edge passes over up to as many empty levels that are spread over fewer than ten atoms.", "run_times": ["r²SCAN and HSE06 on the channel's crystal in our DFT code (8 atoms): 46 s on 16 vCPUs (Intel Xeon).", "melt, quench and vibrations of the glass with PET-MAD, 6 runs (104 atoms): 1,478 to 1,916 s each on 4 vCPUs (AMD EPYC).", "r²SCAN relaxation of the glass in our DFT code, 6 runs (104 atoms): 357 to 1,342 s each on 16 vCPUs (AMD EPYC, Intel Xeon).", "levels of the glass in our DFT code, once with HSE06 and twice with dielectric-dependent PBE0, 6 runs (104 atoms): 288 to 648 s each on 16 vCPUs (AMD EPYC).", "melt and quench of the insulator on the channel with PET-MAD, 10 runs (226 atoms): 824 to 3,261 s each on 16 vCPUs (AMD EPYC).", "r²SCAN relaxation of the stack in our DFT code, 10 runs (226 atoms): 227 to 1,166 s each on 16 vCPUs (AMD EPYC, Intel Xeon)."]}